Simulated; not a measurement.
{"formula": "ScTi2V", "space_group": "P4/mmm", "property": "plasma frequency and Fermi velocity", "method": {"name": "r²SCAN", "program": "The DFT code and BoltzTraP2 26.3.1", "known_error": "In our tests on 28 metals, its plasma frequencies missed the measured ones by 13% in the median and were mostly too high, most of all in the magnets Fe and FeSn, at 1.7 and 2.6 times the measured."}, "notes": ["BoltzTraP2 interpolated the bands from 252 irreducible k-points. The sums over the Fermi surface are at 300 K, without spin–orbit coupling. The plasma frequency is Drude's, unscreened. All electrons are taken to have one mean free path λ, which isn't calculated. Correlations that make electrons heavier are left out.", "These are the figures of the magnetic order that is given, and can change much with that order.", "The remaining notes are on the crystal's structure and ground state.", "r²SCAN can give a metal moments that are too large, or that the real one lacks, and can choose the wrong order."], "caution": "The crystal's structure or ground state is in some doubt; see the notes after the results.", "values": {"plasma_frequency_eV": 2.9, "rms_fermi_velocity_1e5_m_per_s": 2.78, "resistivity_times_mean_free_path_1e-16_ohm_m2": 17.0, "lowest_plasma_frequency_eV": 2.8, "highest_plasma_frequency_eV": 2.96, "resistivity_times_mean_free_path_along_best_axis_1e-16_ohm_m2": 16.0, "resistivity_times_mean_free_path_along_worst_axis_1e-16_ohm_m2": 19.6, "spin_polarisation_of_current_percent": 62}, "structure": {"cell": {"a": 3.292, "c": 6.88}, "sites": [["Sc", "1a", 0, 0, 0], ["Ti", "2h", 0.5, 0.5, 0.2994], ["V", "1b", 0, 0, 0.5]], "relaxed_in": "r²SCAN", "starting_structure": "a calculated one from the Alexandria database"}, "ground_state": {"method": "r²SCAN", "program": "dft", "energy_above_hull_meV_per_atom": 87, "magnetic_order": "ferrimagnetic", "kind_of_order_is_decided_in_this_method": false}, "notes_on_the_results": {"notes": ["The plasma frequency is 2.96 eV in the ab plane and 2.80 along c, with a root mean square of 2.90.", "The resistivity times λ is 16.0 × 10⁻¹⁶ Ω m² in the ab plane and 19.6 along c, with a harmonic mean of 17.0.", "The mean plasma frequency is 2.61 eV for the majority spin and 1.27 eV for the minority spin, which add in squares. In these sums the two spins have 0.69 and 0.09 states per eV and atom, with root-mean-square velocities of 2.65 and 3.63 × 10⁵ m/s. With one relaxation time, the current's spin polarisation is 62%, in favour of the majority spin.", "The remaining notes are on the crystal's structure and ground state.", "The magnetic order is undecided, since the lowest states are too close to rank with confidence."]}, "run_times": {"this_property": ["r²SCAN single point with band energies, 3 runs (4 atoms, 2,904 k-points, spin-polarised): from 16 s (bands at 105 k-points) to 19 s (bands at 320 k-points) on 16 vCPUs (AMD EPYC), summing to 52 s.", "BoltzTraP2, band interpolation and Boltzmann transport, 2 runs (4 atoms, 12 bands): 4 s (105 irreducible k-points) and 4 s (252 irreducible k-points) on 4 vCPUs (AMD EPYC).", "Together these used 14 vCPU-minutes."]}}